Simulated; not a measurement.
{"formula": "C34H30N2NiO12", "space_group": "P-1", "property": "orbital make-up of the electronic states", "method": {"name": "r²SCAN+rVV10, with Löwdin's projections of the states", "program": "our DFT code", "known_error": "In our tests on 61 crystals, our DFT code and VASP agreed within 0.05 eV on a centre and 1 point on a share nine times in ten, but another choice of orbitals often changes a share by 10 to 60% of itself, and typically moves a centre by 0.1 eV, or by 0.3 for an early metal's d and 0.7 for a metal's p."}, "notes": ["Our DFT code projects the states on free atoms' orbitals, made orthogonal by Löwdin's method, and our own script averages over energy, so counts and shares are approximate.", "A shell's centre is the mean energy of the middle 80% of its filled states, over all its element's atoms, and its marks are the means around their 10% and 90% points. Its count includes its share of the bonds, so a formally empty shell has one too.", "Energies are from the valence-band top, and states are counted down to −12 eV. A shell may have gaps between its marks, so its centre is a mean and needn't be a level. Weight in a distant band can pull a mark far out, and the centre too.", "The shares of the highest filled and the lowest empty state are means over any states that are degenerate with them. Those within 0.3 eV can differ, since a flatter band nearby can outweigh that state.", "The rest of the states lies in shells that aren't named, such as most elements' outer s, or in no orbital, as between the atoms. Most metals' empty p shells aren't projected on, so their neighbours' counts and shares take in part of that weight.", "The remaining notes are on the crystal's structure and ground state.", "Without a U, the gap in r²SCAN+rVV10 of a compound with moments on an open d shell can be several times too narrow.", "r²SCAN+rVV10 can choose the wrong magnetic order, or give one to a crystal that really has none."], "caution": "Some of these results are doubtful; see the notes after them.", "structure": {"cell": {"a": 9.23, "b": 9.625, "c": 10.187, "alpha": 70.32, "beta": 63.76, "gamma": 89.06}, "sites": [["N", "2i", 0.1467, 0.1342, 0.0302], ["H", "2i", -0.0181, 0.8866, 0.3352], ["H", "2i", 0.012, 0.3069, 0.0173], ["H", "2i", 0.0507, -0.0086, 0.5913], ["H", "2i", 0.2102, 0.8444, 0.919], ["H", "2i", 0.2117, 0.9301, 0.7568], ["H", "2i", 0.2018, 0.4837, 0.0178], ["H", "2i", 0.1728, 0.8938, 0.3857], ["H", "2i", 0.2611, 0.54, 0.2635], ["H", "2i", 0.2713, 0.4196, 0.6965], ["H", "2i", 0.3012, 0.2651, 0.3387], ["H", "2i", 0.2922, -0.0268, 0.0555], ["H", "2i", 0.412, 0.6287, 0.9513], ["H", "2i", 0.4516, 0.8435, 0.6681], ["H", "2i", 0.4889, 0.6967, 0.3025], ["H", "2i", 0.5049, 0.8648, 0.9404], ["Ni", "1a", 0, 0, 0], ["C", "2i", 0.0222, 0.5982, 0.3531], ["C", "2i", 0.0645, 0.7125, 0.1936], ["C", "2i", 0.1282, 0.4219, 0.5129], ["C", "2i", 0.1224, 0.2739, 0.0232], ["C", "2i", 0.1455, 0.5196, 0.3683], ["C", "2i", 0.2298, 0.3731, 0.0217], ["C", "2i", 0.2701, 0.3507, 0.517], ["C", "2i", 0.2783, 0.0879, 0.0447], ["C", "2i", 0.3063, 0.8419, 0.491], ["C", "2i", 0.3302, 0.3597, 0.6185], ["C", "2i", 0.3507, 0.2771, 0.4136], ["C", "2i", 0.3718, 0.3275, 0.0294], ["C", "2i", 0.3913, 0.1788, 0.0463], ["C", "2i", 0.4539, 0.7767, 0.486], ["C", "2i", 0.4652, 0.2955, 0.6186], ["C", "2i", 0.4878, 0.215, 0.4111], ["C", "2i", 0.5045, 0.5746, 0.9784], ["O", "2i", 0.007, 0.1731, 0.8109], ["O", "2i", 0.0024, 0.9203, 0.4071], ["O", "2i", 0.1711, 0.6926, 0.0745], ["O", "2i", 0.2118, 0.945, 0.847], ["O", "2i", 0.2118, 0.878, 0.6011], ["O", "2i", 0.2825, 0.8579, 0.3692]], "relaxed_in": "r²SCAN+rVV10", "starting_structure": "a measured one from the Crystallography Open Database"}, "values": {"filled_shells": {"N 2p": {"electrons_per_atom": 3.6, "centre_eV": -5.0, "lower_mark_eV": -10.2, "upper_mark_eV": -1.7}, "H 1s": {"electrons_per_atom": 0.6, "centre_eV": -6.57, "lower_mark_eV": -10.1, "upper_mark_eV": -3.5}, "Ni 3d": {"electrons_per_atom": 8.3, "centre_eV": -1.38, "lower_mark_eV": -4.3, "upper_mark_eV": -0.3}, "C 2p": {"electrons_per_atom": 2.7, "centre_eV": -5.21, "lower_mark_eV": -9.7, "upper_mark_eV": -1.4}, "O 2p": {"electrons_per_atom": 4.8, "centre_eV": -4.36, "lower_mark_eV": -8.4, "upper_mark_eV": -1.6}}, "shares_within_0.3_eV_of_the_valence_band_top_percent": {"Ni 3d": 48, "N 2p": 19, "O 2p": 15, "C 2p": 9, "H 1s": 2, "the rest": 8}, "shares_within_0.3_eV_of_the_conduction_band_bottom_percent": {"C 2p": 76, "N 2p": 19, "Ni 3d": 1, "O 2p": 1, "the rest": 3}, "shares_of_the_highest_filled_state_percent": {"Ni 3d": 40, "N 2p": 22, "O 2p": 19, "C 2p": 8, "H 1s": 2, "the rest": 9}, "shares_of_the_lowest_empty_state_percent": {"C 2p": 77, "N 2p": 18, "O 2p": 2, "the rest": 3}, "other_spins_edge_below_the_valence_band_top_eV": 0.25, "other_spins_edge_above_the_conduction_band_bottom_eV": 0.02, "top_and_bottom_have_opposite_spins": false}, "ground_state": {"method": "r²SCAN+rVV10", "program": "our DFT code", "energy_above_hull_meV_per_atom": 165, "magnetic_order": "ferromagnetic", "kind_of_order_is_decided_in_this_method": false}, "notes_on_the_results": {"notes": ["What a shell has below the lowest energy that is counted, as in the 2s bands of N, O and F, is left out, so its count can be short. That limit may run through a band here, so the marks and centres of N 2p and H 1s may depend on it.", "The remaining notes are on the crystal's structure and ground state.", "The magnetic order is undecided, since the lowest states are too close to rank with confidence. The spins lie 9.2 Å or more apart and hardly couple, so they would be paramagnetic at all but the lowest temperatures."]}, "run_times": {"this_property": ["Our DFT code, r²SCAN+rVV10 single point with density of states (79 atoms, 3×3×3 k-mesh, 7×7×7 k-mesh for the density of states, spin-polarised): 9.2 min on 16 vCPUs (AMD EPYC)."]}}